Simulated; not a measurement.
{"material": "Fd-3m NdPt₂(100) on Fm-3m Ni(100)", "family": "joints between two conductors", "design": {"substrate": "Ni", "film": "NdPt2", "fit": 1}, "method": "One abrupt interface between two stoichiometric slabs in vacuum, at 0 K, with the film strained to the substrate. Indices are on the axes of each space group's standard setting. Each crystal was relaxed beforehand in r²SCAN+rVV10 in VASP. The learned potential PET-MAD ranked its faces and endings, and with D3 chose the arrangement, and but for magnetic metals and some other magnets set the film's thinning and inner displacements and each slab's far face, which DFT holds as they are. r²SCAN+rVV10 in our DFT code (PAW, 480 eV, dipole correction) relaxed up to 6 Å on each side of the interface, and the same atoms of each slab alone, for up to three pairs of endings. The values are those of the pair with the highest work of separation less the cost of its two cuts, which is the potential's less what the bare slabs gain in DFT.", "check_against_measurements": {"summary": "The works were compared with published values for 30 pairs. The 6 pairs of solid elements, whose values rest on estimated surface energies, were 0.27 J/m² off (root mean square), but the 24 of a metal on a carbide, nitride or boride, mostly measured as liquid drops and then raised by 28% (the median by which the solid metals' calculated surface energies exceed their liquids' measured surface tensions), were 1.3 J/m² too high on average, and their differences hardly beat predicting none (1.15 against 1.26 J/m²). The work functions of 41 faces, nearly all of elements, were 0.31 eV off, and 0.11 eV too low on average. Works between other compounds, and the distance, are unchecked. About a fifth of the library was added after this comparison: most of its magnets, ordered alloys and semimetals, every crystal of over 24 atoms, and those with Pr, Nd or a noble gas.", "properties": {"work of separation": {"bar": "missed, with an error in a change of 1.18 J/m², against a bar of 0.45 and 1.44 for predicting no change", "least_change_taken_as_resolved": "1.45 J/m²"}, "contact potential": {"bar": "missed, with an error in a change of 0.41 eV, against a bar of 0.30 and 0.82 for predicting no change", "least_change_taken_as_resolved": "0.45 eV"}}}, "warnings": ["The 4f electrons of Nd are held in the core, as for a trivalent atom, by pslibrary's PAW files with an added f projector that was set by agreement with VASP.", "Nothing tests how far the two crystals would react in time, or whether this interface could be grown. Other faces, endings or oxygen contents can give very different values."], "substrate": {"formula": "Ni", "space_group": "Fm-3m", "lattice_lengths_A": [3.469, 3.469, 3.469], "face": "(100)", "cells_in_the_ending": 1, "outer_planes_before_relaxing": "Ni, Ni at 1.7 Å", "bare_work_function_eV": 5.05}, "film": {"formula": "NdPt2", "space_group": "Fd-3m", "lattice_lengths_A": [7.74, 7.74, 7.74], "face": "(100)", "cells_in_the_ending": 1, "outer_planes_before_relaxing": "Pt₂, Nd at 1.0 Å, Pt₂ at 1.9 Å, Nd at 2.9 Å", "on_the_relaxed_bare_face": "each element's outermost atom lies at a depth of 0.0 Å for Pt and 0.5 Å for Nd", "note": "The lattice lengths are the unstrained crystal's, and the bare levels the strained film's.", "bare_work_function_eV": 4.28}, "fit": "1 cell of NdPt₂(100) on 5 of Ni(100), with [01-1] along [01-3], in 30.1 Å² and 53 atoms; the film is strained by +0.2% and +0.2% in the plane and −0.2% along its normal", "values": {"work_of_separation_J_per_m2": 3.53, "shortest_distance_across_A": 2.48, "contact_potential_eV": -0.78}, "standard_errors": {}, "definitions": {"work_of_separation_J_per_m2": "The energy to part the interface into two relaxed slabs, with the film still strained.", "shortest_distance_across_A": "The shortest distance between an atom of the substrate and one of the film.", "contact_potential_eV": "The film's work function less the substrate's, on the bare faces that join."}, "search": ["the learned potential PET-MAD, with D3's dispersion, relaxed 30 placings of 3 pairs of endings, and has a work of separation of 3.65 J/m² for this one", "NdPt₂ ends, before relaxing and in one cell of its face, in Pt₂, Nd at 1.0 Å, Pt₂ at 1.9 Å, Nd at 2.9 Å", "the potential has no spin, and was given La in place of Nd", "in the search, ferromagnetic Ni kept its bulk's structure throughout"], "other_endings": ["in the same DFT with NdPt₂ ending in Nd, Pt₂ at 1.0 Å, Nd at 1.9 Å, Pt₂ at 2.9 Å, which ranks 0.32 J/m² behind: contact potential −2.03 eV and work of separation 3.14 J/m², with a bare work function of 3.02 eV for NdPt₂ and Nd–Ni nearest across (its joined cell's furthest atom, of Nd, moved 0.48 Å)", "in the same DFT with NdPt₂ ending in Pt, Nd at 1.0 Å, Pt₂ at 1.9 Å, Nd at 2.9 Å (the cut goes through a plane of Pt₂, and leaves it partly filled, with Pt), which ranks 0.53 J/m² behind: contact potential −1.31 eV and work of separation 3.06 J/m², with a bare work function of 3.75 eV for NdPt₂ and Pt–Ni nearest across (its joined cell's furthest atom, of Pt, moved 0.31 Å)"], "bonding": "shortest distance across 2.48 Å (Pt–Ni, the film's atom first); contacts within 1.17 times their covalent radii and 0.7 Å of both atoms' shortest: Pt–Ni 19.9 per nm² at 2.48–2.66 Å, Nd–Ni 6.6 per nm² at 2.83–2.86 Å", "structure": {"cell_A": [[2.453, 4.906, 0.0], [-4.906, 2.453, 0.0], [0.0, 0.0, 38.4]], "symbols": "Ni Ni Ni Ni Ni Ni Ni Ni Ni Ni Ni Ni Ni Ni Ni Ni Ni Ni Ni Ni Ni Ni Ni Ni Ni Ni Ni Ni Ni Ni Ni Ni Ni Ni Ni Nd Pt Pt Nd Pt Pt Nd Pt Pt Nd Pt Pt Nd Pt Pt Nd Pt Pt", "substrate_atoms": 35, "positions_from_the_learned_potential_A": [[-2.45, 2.45, 7.68], [-1.23, 3.68, 9.41], [-2.45, 2.45, 11.15], [-1.23, 3.68, 12.88], [-2.45, 2.45, 14.61], [-1.23, 3.68, 16.35], [-2.45, 2.45, 18.08], [-2.45, 4.91, 7.68], [-1.23, 6.13, 9.41], [-2.45, 4.91, 11.15], [-1.23, 6.13, 12.88], [-2.45, 4.91, 14.61], [-1.23, 6.13, 16.35], [-2.45, 4.91, 18.08], [0.0, 0.0, 7.68], [-3.68, 3.68, 9.41], [0.0, 0.0, 11.15], [-3.68, 3.68, 12.88], [0.0, 0.0, 14.61], [-3.68, 3.68, 16.35], [0.0, 0.0, 18.08], [0.0, 2.45, 7.68], [1.23, 3.68, 9.41], [0.0, 2.45, 11.15], [1.23, 3.68, 12.88], [0.0, 2.45, 14.61], [1.23, 3.68, 16.35], [0.0, 2.45, 18.08], [0.0, 4.91, 7.68], [-1.23, 1.23, 9.41], [0.0, 4.91, 11.15], [-1.23, 1.23, 12.88], [0.0, 4.91, 14.61], [-1.23, 1.23, 16.35], [0.0, 4.91, 18.08], [-2.05, 2.35, 30.72], [0.45, 4.15, 29.76], [-2.1, 5.43, 29.77], [0.4, 1.12, 28.8], [-0.21, 6.03, 27.87], [-1.45, 3.56, 27.88], [1.63, 3.57, 26.85], [-3.28, 2.95, 25.88], [-0.82, 1.72, 25.89], [-0.82, 4.81, 24.85], [1.0, 2.33, 23.94], [2.24, 4.79, 23.95], [-2.03, 2.38, 22.84], [0.4, 4.18, 22.04], [-2.08, 5.38, 22.04], [0.42, 1.15, 20.46], [-0.24, 6.12, 20.22], [-1.32, 3.66, 20.0]], "relaxed_positions_A": [[-2.45, 2.45, 7.68], [-1.23, 3.68, 9.41], [-2.45, 2.45, 11.15], [-1.23, 3.68, 12.88], [-2.45, 2.45, 14.62], [-1.24, 3.69, 16.35], [-2.48, 2.46, 18.08], [-2.45, 4.91, 7.68], [-1.23, 6.13, 9.41], [-2.45, 4.91, 11.15], [-1.23, 6.13, 12.88], [-2.46, 4.9, 14.61], [-1.22, 6.12, 16.36], [-2.49, 4.94, 18.1], [0.0, 0.0, 7.68], [-3.68, 3.68, 9.41], [0.0, 0.0, 11.15], [-3.68, 3.68, 12.88], [0.0, -0.0, 14.63], [-3.68, 3.69, 16.37], [0.0, -0.01, 18.0], [0.0, 2.45, 7.68], [1.23, 3.68, 9.41], [0.0, 2.45, 11.15], [1.23, 3.68, 12.88], [-0.01, 2.45, 14.62], [1.22, 3.66, 16.35], [-0.02, 2.44, 18.05], [0.0, 4.91, 7.68], [-1.23, 1.23, 9.41], [0.0, 4.91, 11.15], [-1.23, 1.23, 12.88], [-0.0, 4.91, 14.61], [-1.24, 1.22, 16.35], [0.03, 4.86, 18.08], [-2.04, 2.35, 30.62], [0.46, 4.16, 29.66], [-2.09, 5.44, 29.67], [0.4, 1.12, 28.7], [-0.2, 6.04, 27.77], [-1.44, 3.56, 27.78], [1.64, 3.58, 26.75], [-3.27, 2.96, 25.78], [-0.81, 1.73, 25.79], [-0.81, 4.81, 24.82], [1.01, 2.34, 23.89], [2.25, 4.78, 23.9], [-2.02, 2.38, 22.85], [0.4, 4.19, 22.03], [-2.05, 5.38, 22.02], [0.47, 1.2, 20.55], [-0.23, 6.12, 20.21], [-1.33, 3.65, 20.01]], "largest_force_eV_per_A": 0.035}, "run_times": ["structure search with the learned potential PET-MAD and D3 (53 atoms): 131 s on 16 vCPUs (AMD EPYC).", "r²SCAN+rVV10 relaxation of a slab in our DFT code, 7 runs (18 to 53 atoms): 34 to 974 s each on 16 vCPUs (Intel Xeon).", "r²SCAN+rVV10 single point of a slab in our DFT code, 7 runs (18 to 53 atoms): 22 to 464 s each on 16 vCPUs (AMD EPYC, Intel Xeon)."]}